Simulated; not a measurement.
{"formula": "Mg3MoN4", "space_group": "Pmn2_1", "property": "point defect", "of": {"defect": "N on Mo's site"}, "method": {"name": "r²SCAN supercell at one k-point, searched from several starting structures in PBEsol, relaxed in VASP, given its energies by single points in our DFT code, corrected for its size, and set against HSE06's band edges", "program": "VASP 6.6.1 for the supercells' structures, with our DFT code for their energies, our DFT code for the band edges and the permittivity, and pydefect 0.10.1 for the correction", "known_error": "This sort of defect wasn't checked systematically, but donors' levels deeper than 0.1 eV were 0.4 eV from measured ones on average, and anion vacancies' 0.6 eV; formation energies were 0.5 eV off for Schottky and Frenkel pairs, nearly all in halides, and a like calculation of neutral oxygen vacancies was 0.8 eV off. All those tests but the oxygen vacancies' had VASP's energies for the supercells, and not our DFT code's. The cells weren't relaxed again in our DFT code, which would usually change the energies only slightly. A capture's relaxation and emission peak are more sensitive to that."}, "notes": ["Charges from +3 to −1 were calculated, in a supercell of 64 atoms whose images lie 10.3 Å apart. There, at one mean-value k-point, away from Γ, VASP relaxed 23 defect structures with PBEsol, and then, with r²SCAN, the best at each charge that the defect held. A relaxation stops, often at its first step in the second functional, once it is predicted to gain under 4 meV more in the first or 8 meV in the second, and that gain is counted. One that runs out of steps may have up to 50 meV left. The size correction (after Kumagai and Oba) uses a static permittivity of 8.6 to 10.8 by axis.", "This N has no valence electron left to give once the defect's charge is −1, so at +3 the further holes are on the host's atoms. Only the nearest neighbours are listed, so longer bonds may be left out. HSE06 often makes so wide a gap too narrow, by a few tenths of an eV or, in the widest, by over 2 eV, so levels may lie further from one edge or both than is given, and one just inside the true gap may be missed. The edges' error also passes into the formation energies of charged states, and of those with a shallow or localised carrier.", "The remaining notes are on the crystal's structure and ground state.", "The gap in r²SCAN is typically 20 to 30% too narrow, by our tests."], "caution": "Some of these results are doubtful; see the notes after them.", "structure": {"cell": {"a": 6.726, "b": 5.816, "c": 5.229}, "sites": [["Mg", "2a", 0, 0.1612, 0], ["Mg", "4b", 0.2476, 0.3309, 0.4993], ["Mo", "2a", 0, 0.8293, 0.4906], ["N", "2a", 0, 0.1351, 0.5969], ["N", "2a", 0, 0.8266, 0.1381], ["N", "4b", 0.2305, 0.6774, 0.5976]], "relaxed_in": "r²SCAN", "starting_structure": "a calculated one from the Materials Project"}, "values": {"host_band_gap_eV": 4.25, "stable_charges": null, "transition_levels": [{"charges": "+3/+2", "above_valence_band_eV": null, "below_conduction_band_eV": null}, {"charges": "+2/+1", "above_valence_band_eV": null, "below_conduction_band_eV": null}, {"charges": "+1/0", "above_valence_band_eV": null, "below_conduction_band_eV": null}, {"charges": "0/-1", "above_valence_band_eV": null, "below_conduction_band_eV": null}], "formation_energy_with_fermi_level_at_valence_band_top_eV": {"+3": null, "+2": null, "+1": null, "0": 7.84, "-1": 10.35}, "formation_energy_with_fermi_level_in_mid_gap_eV": null, "growth_for_these_energies": {"chemical_potentials_from_elements_at_0_K_eV": {"N": -1.0, "Mo": -1.4}, "in_equilibrium_with": ["solid Mg₃N₂ from the Materials Project", "solid MgMoN₂ from the Materials Project"]}, "unpaired_electrons": {"+3": null, "+2": null, "+1": 0, "0": 1, "-1": 0}, "capture_of_a_carrier": {"charge_before": -1, "captures": "hole", "zero_phonon_line_eV": 2.51, "relaxation_energy_eV": 0.73, "mean_phonon_energy_meV": 61, "huang_rhys_factor": 11.9, "classical_barrier_to_nonradiative_capture_eV": 1.1, "emission_peak_if_radiative_eV": 1.79, "emission_width_at_300_K_eV": 0.54}}, "ground_state": {"method": "r²SCAN", "program": "our DFT code", "energy_above_hull_meV_per_atom": 0, "magnetic_order": "none"}, "notes_on_the_results": {"notes": ["Aligned by the mean electrostatic potential, HSE06's valence-band top lies 0.54 eV below r²SCAN's, and its conduction-band bottom 0.25 eV above r²SCAN's, whose gap is 3.46 eV with the supercell's settings. Unless it is said below, a deep level stays put while those edges move, so its depth changes by that edge's shift.", "The formation energies and levels are from single points in our DFT code with r²SCAN, at the same k-point, on the structures that VASP relaxed: the perfect cell's and the defect's at charges of +3, +2, +1, 0 and −1. The elements' energies are our DFT code's too, as the chemical potentials are. The structures, the spins, the orbitals that decide which states count and the relaxation that follows a capture are VASP's. So are r²SCAN's own gap and band edges above.", "At a charge of −1, it has 3 N at 1.35 to 1.38 Å, where Mo had 4 N at 1.84 to 1.87 Å (of which 1 N is now 2.97 Å away), and lies 0.7 Å off the site, and one Mg atom has moved 0.9 Å towards the defect's site. At a charge of 0, with one unpaired electron and 87% of the atoms' spin on one N, it has 3 N at 1.37 Å, where Mo had 4 N at 1.84 to 1.87 Å (of which 1 N is now 2.89 Å away), and lies 0.6 Å off the site. At a charge of +2, with one unpaired electron and 86% of the atoms' spin on two N, it has 3 N at 1.30 to 1.52 Å, where Mo had 4 N at 1.84 to 1.87 Å (of which 1 N is now 2.29 Å away), and lies 0.6 Å off the site, and one N atom has moved 1.6 Å off its site, and two N have formed a bond of 1.34 Å. At a charge of +3, it has 3 N at 1.27 to 1.64 Å, where Mo had 4 N at 1.84 to 1.87 Å (of which 1 N is now 2.36 Å away), and lies 0.7 Å off the site, and one N atom has moved 1.7 Å off its site, and two N have formed a bond of 1.21 Å.", "At a charge of +1 it or the atoms near it can rearrange, but the best such structure that was found misses being stable by 0.63 eV where it comes nearest: it has 3 N at 1.37 to 1.40 Å, where Mo had 4 N at 1.84 to 1.87 Å (of which 1 N is now 2.34 Å away), and lies 0.6 Å off the site, and one N atom has moved 2.1 Å off its site, and two N have formed a bond of 1.37 Å.", "By these energies the crystal can't form from N₂ at 1000 K and 1 bar (−1.03 eV for N), so the growth that needs the least of that gas is taken, whether or not it is the best.", "At a charge of −1 the defect can capture a hole from the valence-band top, which frees 2.51 eV. The atoms then move, by 2.4 amu^½ Å in mass-weighted distance, and give 0.73 eV to phonons, so the emission peaks at 1.79 eV. Of that relaxation, 0.20 eV is the correction for the cell's size, mostly for the ions' polarisation beyond it. The motion and its forces are only those within the cell. By the forces that set off that motion, the phonons' mean energy is 61 meV, and so the Huang–Rhys factor is 12. That makes the band 0.50 eV wide at half its height in the cold, and 0.54 eV at 300 K. The two states' parabolas cross 1.1 eV up, which is the classical barrier to capture without light. Any error in HSE06's gap passes into these energies. Stiff modes rule the phonons' mean energy, so the Huang–Rhys factor is a lower bound. In our tests in GaN, this method's emission peaks were 0.15 to 0.9 eV too low.", "The closed shell at a charge of +1 came out unstable beside a stable open one, from whose structure it wasn't started. So a lower form or spin of it may have been missed, and its energy and levels aren't settled.", "These numbers aren't settled, and are only for information. With the Fermi level at the valence-band top, the formation energy came out at 6.88 eV at a charge of +1.", "With two or more holes, this defect may have a lower structure than the search found, since the atoms around it can then bond or move in more ways than were tried. So the values that this is likeliest to change aren't given, and the others are for the structures that were found.", "The remaining notes are on the crystal's structure and ground state.", "Learned potentials relaxed some other structures of this formula and put them higher, and DFT didn't calculate them, so one may still be lower."]}, "run_times": {"this_property": ["Our DFT code, r²SCAN single point, 7 runs: from 7 s (16 atoms, 48 k-points) to 34 s (64 atoms, 1 k-point, spin-polarised, charged cell) on 4 vCPUs, summing to 2.2 min.", "Our DFT code, HSE06 single point with band energies (16 atoms, 36 k-points, bands at 6 k-points): 66 s on 16 vCPUs (AMD EPYC).", "Our DFT code, r²SCAN single point with band energies (16 atoms, 108 k-points, bands at 4 k-points): 15 s on 4 vCPUs (AMD EPYC).", "Our DFT code, r²SCAN DFPT Γ-point phonons, permittivity and Born charges with their ground state (16 atoms, 48 k-points, further k-points of its own for the field's response): 91 s on 4 vCPUs (Intel Xeon 6975P-C).", "pydefect, finite-size charge corrections, 24 runs: 2 to 3 s each on 4 vCPUs, summing to 49 s.", "Its runs, timed or not, include those on the perfect crystal, and any on an element, but not those behind its hull of competing phases."]}}